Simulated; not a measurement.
{"formula": "RbOsOBr4", "space_group": "C2/m", "property": "one free layer's structure and bands, and the energy to peel it off the crystal", "method": {"name": "r²SCAN+rVV10, with HSE06 for the gap that is marked so", "program": "dft", "known_error": "Layers with moments or a Hubbard U are all but untested against measurement, and in our tests of r²SCAN+rVV10 on others its exfoliation energies lay within the wide scatter of measurements for three crystals and 35% under the one measurement for a fourth, the gaps of 11 monolayers were on average a fifth narrower than tunnelling spectra give on a substrate (which itself narrows them), and the ionisation energies of three dichalcogenides were within 0.15 eV of the usual values on a substrate, so that with the narrow gaps their affinities came out 0.4 to 0.6 eV too large, while wide-gap BN's ionisation energy was 1.5 eV too small. Those tests were all without HSE06."}, "notes": ["The gap is called direct or indirect in the zone of the layer's magnetic cell.", "X lies along the layer's a, and Y along its b.", "The layer's values leave out spin–orbit coupling, which can narrow a gap by several tenths of an eV, and move its edges, where they have Os states.", "The free layer keeps the order of spins that it has within the crystal, and no other was tried.", "The shortest contact between the crystal's layers is Br–Br.", "The layer was relaxed with about 14 Å of vacuum between its images, keeping its symmetry, and wasn't tested for distortions or unstable vibrations. Its cell is converged to about 0.3% by its stress, with any steps made between relaxations in fixed cells.", "The space group and the ground state are the bulk crystal's, as are the sizes of the errors in the later notes, though their warnings about the method hold for the layer too.", "The remaining notes are on the crystal's structure and ground state.", "Without a U, the gap in r²SCAN+rVV10 of a compound with moments on an open d shell can be several times too narrow.", "r²SCAN+rVV10 can choose the wrong magnetic order, or give one to a crystal that really has none."], "caution": "Some of these results are doubtful; see the notes after them.", "structure": {"free_layer": {"layer_group_in_its_standard_setting": "pmmm", "cell": {"a": 7.529, "b": 7.877, "gamma": 90.0}, "columns": ["element", "x", "y", "height_Å", "moment_within_its_sphere_μB"], "atoms": [["Rb", 0.0, 0.0, 0.0, 0.0], ["Rb", 0.5, 0.0, 0.0, 0.0], ["Os", 0.25, 0.5, 0.0, -0.97], ["Os", 0.75, 0.5, 0.0, 0.97], ["O", 0.0, 0.5, 0.0, 0.0], ["O", 0.5, 0.5, 0.0, 0.0], ["Br", 0.25, 0.2793, -1.794, -0.04], ["Br", 0.25, 0.7207, -1.794, -0.04], ["Br", 0.75, 0.2793, -1.794, 0.04], ["Br", 0.75, 0.7207, -1.794, 0.04], ["Br", 0.25, 0.2793, 1.794, -0.04], ["Br", 0.25, 0.7207, 1.794, -0.04], ["Br", 0.75, 0.2793, 1.794, 0.04], ["Br", 0.75, 0.7207, 1.794, 0.04]], "relaxed_in": "r²SCAN+rVV10"}, "bulk_crystal": {"cell": {"a": 12.967, "b": 3.764, "c": 7.9, "beta": 108.75}, "sites": [["Rb", "2a", 0, 0, 0], ["Os", "2d", 0, 0.5, 0.5], ["O", "2c", 0, 0, 0.5], ["Br", "4i", 0.3507, 0, 0.2031], ["Br", "4i", 0.3588, 0, 0.6507]], "relaxed_in": "r²SCAN+rVV10", "starting_structure": "a calculated one from the Open Quantum Materials Database"}}, "values": {"exfoliation_energy_meV_per_Å2": 16.4, "exfoliation_energy_meV_per_atom": 70, "layer_band_gap_eV": 0.3, "layer_gap_is_direct": null, "layer_least_direct_gap_eV": 0.35, "layer_least_direct_gap_at": "Γ", "layer_band_gap_hse06_eV": 1.19, "layer_ionisation_energy_eV": 6.43, "layer_electron_affinity_eV": 6.12, "layer_magnetic_order": "antiferromagnetic", "layer_thickness_between_outermost_nuclei_Å": 3.59, "layer_strain_when_freed_percent": {"least": -0.3, "greatest": 0.0}, "layer_spacing_in_the_crystal_Å": 6.14, "shortest_contact_between_layers_Å": 3.58}, "ground_state": {"method": "r²SCAN+rVV10", "program": "dft", "energy_above_hull_meV_per_atom": 30, "magnetic_order": "antiferromagnetic"}, "notes_on_the_results": {"notes": ["Those differ slightly, which adds to the error of any difference between the runs, and can by itself fail a check.", "The layer's gap comes out indirect, with its valence top at Y and its conduction bottom at X, but by under 0.1 eV, too little for the method to settle.", "In HSE06, by the DFT code, at the same positions and without spin–orbit coupling, the layer's gap is 1.19 eV. That is from a start with a U on the d or f orbitals (but none in the result), which ends 30 meV per atom below the usual start, with no atom moved. The crystal's gap in HSE06 is 0.35 eV.", "In the DFT code's r²SCAN+rVV10, the layer's gap is 0.05 eV with spin–orbit coupling and 0.30 eV without. The run with it may have ended in another magnetic state. The gaps alone don't show whether it has inverted the bands. The run with the coupling was started with the spins along the layer's normal.", "A gap from a run that may have left the layer's own state isn't given as a value.", "The cell given is the layer's magnetic one, with 2 times the area of its chemical cell.", "The remaining notes are on the crystal's structure and ground state.", "The ground state leaves out spin–orbit coupling, which is strong on Os, and can change or remove the moments, and with them the order and any gap.", "A further run with spin–orbit coupling ended with markedly other moments than the ground state's, which may or may not be the coupling's doing."]}, "run_times": {"this_property": ["r²SCAN+rVV10 single point, 7 runs (14 atoms, spin-polarised): from 37 s (56 k-points, cell with vacuum) to 2.7 min (616 k-points) on 16 vCPUs (Intel Xeon), summing to 11 min.", "r²SCAN+rVV10 single point (14 atoms, 16 k-points, spin-polarised, cell with vacuum): 1.7 min on 4 vCPUs (Intel Xeon).", "r²SCAN+rVV10 relaxation in a fixed cell, 4 runs (14 atoms, 56 k-points, spin-polarised, cell with vacuum, 4 steps): 28 to 51 s each on 16 vCPUs (Intel Xeon), summing to 2.7 min.", "r²SCAN+rVV10 single point with band energies, 5 runs (14 atoms, spin-polarised): from 34 s (18 k-points, bands at 12 k-points) to 2.6 min (16 k-points, bands at 88 k-points, cell with vacuum) on 16 vCPUs (Intel Xeon), summing to 7.2 min.", "HSE06 single point with band energies, 2 runs (14 atoms, 9 k-points, bands at 5 k-points, spin-polarised, cell with vacuum): 40 to 54 s each on 32 vCPUs (Intel Xeon).", "HSE06 single point with band energies, 3 runs (14 atoms, 18 k-points, spin-polarised): from 42 s (bands at 7 k-points) to 1.9 min (bands at 5 k-points) on 16 vCPUs (Intel Xeon), summing to 3.4 min.", "PBEsol+U single point, 3 runs (14 atoms, spin-polarised): from 6 s (12 k-points) to 19 s (4 k-points, cell with vacuum) on 4 vCPUs, summing to 33 s.", "HSE06 single point (14 atoms, 9 k-points, spin-polarised, cell with vacuum): 22 s on 32 vCPUs (Intel Xeon).", "PBEsol+U search for the lowest filling of the orbitals (14 atoms, 12 k-points, spin-polarised, light settings): 97 s on 4 vCPUs (AMD EPYC).", "r²SCAN+rVV10+SOC single point with band energies, 3 runs (14 atoms, 18 k-points): from 59 s (bands at 12 k-points) to 3.1 min (with a search for the band edges over many further k-points) on 16 vCPUs (Intel Xeon), summing to 5.5 min.", "r²SCAN+rVV10+SOC single point with band energies (14 atoms, 18 k-points, bands at 12 k-points): 14 min on 16 vCPUs (Intel Xeon).", "Together these used 13 vCPU-hours."]}}